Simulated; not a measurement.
{"step": "Al(C2H5)(Cp)* → Al(C2H5)* + (Cp)*", "abbreviations": {"Cp": "cyclopentadienyl, C5H5"}, "face": "RuAl(110)", "about": "Part of a network of reactions for the thermal atomic layer deposition of RuAl on itself. The slab was cut from the crystal at rev-vdW-DF2's lattice (a = 2.993 Å), and is 6.3 Å thick, with its lowest 50% of atoms held and Al and Ru outermost. In rev-vdW-DF2 its surface energy is 42% above that of the lowest face that was tried, (100), at chemical potentials midway between those of the film's equilibria with its two neighbouring solids. In rev-vdW-DF2's tests of this slab with Cl, CO and an adatom, a finer k-mesh than the energies' moved an energy of adsorption by up to 0.007 eV (0.4%), a wider cell (where the site was the same) by 0.01 eV (0.6%), and more held layers by 0.05 eV (2.7%), where the percentages are of those energies' mean size. The clean slab has no moment in rev-vdW-DF2, but r²SCAN+rVV10 has a magnetic state that is 1 meV an atom lower, which isn't used.", "method": "Plane-wave PAW DFT in our DFT code. rev-vdW-DF2 made the structures and vibrations, from starts that learned potentials proposed, and r²SCAN+rVV10, optB88-vdW and RPBE are single points on those structures. optB88-vdW is close kin to rev-vdW-DF2, so their agreement shows little, and RPBE has no dispersion, so it binds large fragments too weakly. A star marks what is adsorbed. Each fragment is alone in its cell on a clean face, where a film that grows is crowded and rough. Energies are electronic, with no zero-point energy unless they say so. The slab is Al32Ru32, with its lowest 32 atoms held, in a cell of 1.01 nm² by 25 Å, with a dipole correction. Its k-mesh is 2×2 shifted for structures and 3×3 for energies, which are extrapolated from a Gaussian smearing of 0.2 eV. Each energy had a search for lower electronic states. rev-vdW-DF2's also tested for a magnet, and the other methods have spin only where it found one. Wavenumbers are with the slab held still, so by the reduced mass the stretch of a bond to one of its atoms is too low, by up to about half where that atom is much the lighter. Reactants and products are each at their lowest found, and apart, from runs that aren't among those timed here. Atoms count as bonded within 1.22 times the sum of their covalent radii plus 0.1 Å, and hollows of different stacking aren't told apart.", "search": "The learned potential PET-MAD began 32 scans, and refined the lowest, which it also tried at 24 other places. Another learned potential climbed from 32 copies of the lowest tops. DFT tried 2 of the lowest paths, and a lower one may exist. Moves between sites and conformers are taken to be faster than the step. One calculator jumped between all these structures, which is the likely cause of any warning on its trajectory's energy.", "known_errors": ["Against 15 barriers of small molecules on Ru, Rh, Ir and NiAl, derived from measurements (three are those of functionals that match molecular beams, one of them RPBE), the mean absolute error was 0.41 eV (46% of the mean size) in rev-vdW-DF2, 0.50 (55%) in r²SCAN+rVV10, 0.35 (39%) in optB88-vdW and 0.16 (18%) in RPBE. On average rev-vdW-DF2 put the 7 from the gas 0.56 eV (77%) too low, the 5 splittings on the surface 0.29 eV (31%) too low and the 3 recombinations 0.28 eV (22%) too high. In rev-vdW-DF2, 29 differences between them of over 0.2 eV (0.87 on average) were 58% off, and 86% had the right sign. So rev-vdW-DF2 missed our pass mark (0.2 eV and 25%, with differences under 50% off and 85% right in sign). RPBE met it. Trends between faces are barely tested. No measured case had a halogen, a precursor or a large ligand, or was on Mo or a silicide.", "In all 26 whole reactions that were checked against tabulated enthalpies (of metal halides, carbonyls and RuO₄), all four methods put the way from the gaseous precursor to the film too far uphill, by a mean 1.6 to 1.9 eV a molecule (47% to 57% of the mean size). Their spread doesn't show this error, and how it's shared among the steps is unknown.", "A random 162 steps were searched again on PET-MAD alone, about three times as hard and from another seed. In rev-vdW-DF2 its top was over 0.1 eV lower (about 14% of a typical barrier) in 24, and that much higher in 11. Only 10 of the lower ones were converged saddles that lead to the products, and those were at most 0.5 eV lower.", "As a test of the program alone, VASP made r²SCAN+rVV10 single points on the same structures for 1099 steps of smaller fragments without spin. Its barriers differed from our DFT code's by a mean 0.004 eV (0.6% of their mean size), and by at most 0.03."], "outcome": "The top is a saddle that was converged on DFT's forces, with a negative curvature along its mode. DFT relaxations from its two sides gave the structures before and after it. Those could stop at 0.05 eV/Å, so either may be a shelf and no true minimum.", "top_above_the_reactants_eV": {"rev-vdW-DF2": 0.14, "r²SCAN+rVV10": 0.16, "optB88-vdW": 0.13, "RPBE": 0.08, "range": "0.08 eV, 63% of their mean size (0.03 eV without RPBE)"}, "reaction_energy_eV": {"rev-vdW-DF2": -0.33, "r²SCAN+rVV10": -0.46, "optB88-vdW": -0.28, "RPBE": -0.52, "range": "0.24 eV, 60% of their mean size (0.18 eV without RPBE)", "signs": "agree"}, "rates": {"about": "By transition-state theory, at kT/h over the highest in free energy of the top and the two sides, with no tunnelling, diffusion or count of equivalent paths. Where two fragments meet, a constant is per site, and is to be multiplied by both coverages. The adsorbate's atoms vibrate harmonically on a rigid slab, with imaginary modes and those under 50 cm⁻¹ raised to that, which understates the entropy of what is loosely bound.", "°C": [200, 300, 400], "forward": {"rev-vdW-DF2_zero_point_change_to_the_top_eV": -0.02, "rev-vdW-DF2_prefactor_over_the_top_at_300_°C_per_s": "1.3e+13", "log10_rate_constant_per_s": {"rev-vdW-DF2": [11.8, 12.0, 12.2], "r²SCAN+rVV10": [11.6, 11.9, 12.1], "optB88-vdW": [11.8, 12.1, 12.3], "RPBE": [12.4, 12.5, 12.7], "range": [0.8, 0.6, 0.6], "range_without_RPBE": [0.2, 0.2, 0.2]}}, "backward": {"rev-vdW-DF2_zero_point_change_to_the_top_eV": -0.03, "rev-vdW-DF2_prefactor_over_the_top_at_300_°C_per_s": "3.6e+12", "log10_rate_constant_per_s": {"rev-vdW-DF2": [7.9, 8.7, 9.3], "r²SCAN+rVV10": [6.3, 7.4, 8.2], "optB88-vdW": [8.4, 9.2, 9.7], "RPBE": [6.4, 7.5, 8.3], "range": [2.1, 1.8, 1.5], "range_without_RPBE": [2.1, 1.8, 1.5]}}}, "in_rev-vdW-DF2": {"apart": {"Al(C2H5)(Cp)*": "Al to 2 Al and 2 Ru; C to 1 Ru (×4); C to 1 Al", "Al(C2H5)*": "Al to 2 Al and 2 Ru", "(Cp)*": "C to 1 Al and 1 Ru (×2); C to 1 Ru (×3)"}, "along_the_path": {"before": {"eV_against_the_top_on_the_structures_mesh": -0.11, "parting_Al1–C13_Å": 2.21, "bonded": "Al to 2 Al and 2 Ru; C to 1 Ru (×4); C to 1 Al"}, "top": {"eV_against_the_top_on_the_structures_mesh": 0.0, "parting_Al1–C13_Å": 2.77, "bonded": "Al to 2 Al and 2 Ru; C to 1 Ru (×4); C to 1 Al"}, "after": {"eV_against_the_top_on_the_structures_mesh": -0.49, "parting_Al1–C13_Å": 3.48, "bonded": "Al to 2 Al and 2 Ru; C to 1 Al and 1 Ru; C to 1 Ru (×4)"}}, "at_the_top": {"bonds_to_the_slab_Å": {"Al1–Ru(s)": [2.47, 2.47], "Al1–Al(s)": [2.72, 2.83], "C9–Ru(s)": [2.27], "C11–Ru(s)": [2.27], "C13–Al(s)": [2.33], "C15–Ru(s)": [2.27], "C17–Ru(s)": [2.27]}, "own_bonds_Å": {"Al1–C2": 1.99, "C2–C5": 1.54, "C9–C11": 1.43, "C11–C13": 1.48, "C13–C15": 1.48, "C9–C17": 1.49, "C15–C17": 1.43}, "bader_charge_e": 0.29, "bader_charges_e": {"Al1": 1.76, "C2": -0.65, "C5": 0.03, "C9": -0.17, "C11": -0.12, "C13": -0.39, "C15": -0.12, "C17": -0.17}, "work_function_eV": {"clean": 4.91, "with_it": 4.31}, "d_band_centre_of_the_bonded_atoms_when_clean_eV": -0.83, "largest_move_of_a_slab_atom_Å": 0.13, "wavenumbers_cm-1": "125i 52 66 83 93 113 125 174 208 211 219 278 293 298 513 550 584 595 676 734 749 752 765 863 883 892 922 929 930 972 975 1020 1035 1148 1204 1214 1240 1279 1331 1354 1361 1390 1439 1450 2911 2913 2950 2971 2973 2977 3070 3079 3102 3105", "structure_Å": "Al1 0.00 0.00 1.85; C2 -0.44 0.31 3.76; H3 0.42 0.79 4.26; H4 -0.59 -0.67 4.26; C5 -1.70 1.17 3.89; H6 -1.57 2.16 3.41; H7 -1.97 1.36 4.95; H8 -2.57 0.70 3.42; C9 4.48 -2.25 2.13; H10 5.49 -2.28 2.53; C11 3.63 -1.11 2.24; H12 3.94 -0.17 2.69; C13 2.23 -1.57 2.33; H14 1.59 -1.12 3.10; C15 2.25 -3.04 2.24; H16 1.47 -3.66 2.69; C17 3.62 -3.47 2.13; H18 3.98 -4.42 2.53; Al(s) 1.70 -1.20 0.09; Al(s) -1.71 1.21 -0.05; Ru(s) 0.90 1.32 -0.03; Ru(s) -0.95 -1.29 -0.03; Ru(s) 4.36 -1.25 0.10; Ru(s) 2.63 -3.70 0.10"}}, "doubts": ["Some of these results are doubtful; see the notes after them."], "notes_on_the_results": {"doubts": ["Al(C2H5)(Cp)* has a ring that lies on the slab, and holds its Al by only one carbon, so it's well on the way to splitting."]}, "run_times": ["a search for a fragment's poses with the learned potential PET-MAD (82 atoms): 907 s on 16 vCPUs (Intel Xeon).", "a search for a step's saddles with the learned potential PET-MAD (82 atoms): 503 s on 16 vCPUs (AMD EPYC).", "rev-vdW-DF2 search for a saddle and its ends in our DFT code, with the learned potential PET-MAD choosing the steps (82 atoms): 2,003 s on 16 vCPUs (Intel Xeon).", "rev-vdW-DF2 relaxation of a slab in our DFT code (64 atoms): 22 s on 16 vCPUs (AMD EPYC).", "rev-vdW-DF2 single point on a slab in our DFT code, with a search for lower electronic states, 3 runs (64 to 82 atoms): 15 to 615 s each on 16 vCPUs (AMD EPYC, Intel Xeon).", "r²SCAN+rVV10 single point on a slab in our DFT code, with a search for lower electronic states, 2 runs (64 to 82 atoms): 133 to 202 s each on 16 vCPUs (Intel Xeon).", "optB88-vdW single point on a slab in our DFT code, with a search for lower electronic states, 2 runs (64 to 82 atoms): 29 to 54 s each on 16 vCPUs (AMD EPYC).", "RPBE single point on a slab in our DFT code, with a search for lower electronic states, 2 runs (64 to 82 atoms): 24 to 75 s each on 16 vCPUs (AMD EPYC, Intel Xeon).", "searches for saddles and their ends with a learned potential, and not DFT (82 atoms): 28 s on one shared H100.", "rev-vdW-DF2 force constants of an adsorbate by finite differences in our DFT code, 3 runs (82 atoms): 518 to 751 s each on 16 vCPUs (AMD EPYC, Intel Xeon)."]}